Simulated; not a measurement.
{"formula": "CrTiF5", "space_group": "C2/m", "property": "effective masses", "method": {"name": "r²SCAN+U without spin–orbit coupling or phonons, as the bare bands' conductivity masses, averaged over each edge's carriers at 300 K", "program": "The DFT code and BoltzTraP2 26.3.1"}, "notes": ["A carrier's mass is the harmonic mean over directions.", "The distance to the next band is the least at one k-point, among the states within 0.1 eV of the edge.", "The moments are held in their order, which a real crystal may have lost at 300 K. Another order, even of nearly the same energy, can halve or double a heavy mass.", "Values are capped at 50 mₑ. A heavier mass is only rough, and the interpolation's noise can make it far too light.", "These masses can depend strongly on the U, and with the same U two codes differed by a quarter in one of our tests. Real carriers in such a crystal may hop as small polarons, which are left out.", "The remaining notes are on the crystal's structure and ground state.", "In our tests on five chlorides and bromides, the gap in r²SCAN with a U was up to 1.5 eV too narrow. We have tested no fluoride, whose gap may be several eV too narrow.", "r²SCAN+U can choose the wrong magnetic order, or give one to a crystal that really has none.", "With a U, an order of the d orbitals can distort a crystal far more than it really does."], "caution": "Some of these results are doubtful; see the notes after them.", "structure": {"cell": {"a": 7.239, "b": 7.772, "c": 3.964, "beta": 114.96}, "sites": [["Cr", "2a", 0, 0, 0], ["Ti", "2b", 0, 0.5, 0], ["F", "2d", 0, 0.5, 0.5], ["F", "4g", 0, 0.2527, 0], ["F", "4i", 0.1942, 0, 0.768]], "relaxed_in": "r²SCAN+U (U = 1 eV on Cr and 1.4 eV on Ti)", "starting_structure": "a calculated one from the Alexandria database"}, "values": {"electron_mass_mₑ": 8.9, "electron_masses_by_direction_mₑ": {"along c": 3.6, "along b": 16, "normal to the bc plane": "over 50"}, "electron_density_of_states_mass_mₑ": 17, "effective_density_of_conduction_states_at_300_K_per_cm3": 1.7e+21, "distance_to_the_next_conduction_band_of_its_spin_eV": 0.01, "hole_mass_mₑ": "over 50", "hole_masses_by_direction_mₑ": {"at 7° from a": "over 50", "at 7° from the normal to the ab plane": "over 50", "along b": "over 50"}, "hole_density_of_states_mass_mₑ": 36, "effective_density_of_valence_states_at_300_K_per_cm3": 5.3e+21, "distance_to_the_next_valence_band_of_its_spin_eV": 0.56}, "ground_state": {"method": "r²SCAN+U", "program": "dft", "energy_above_hull_meV_per_atom": 17, "magnetic_order": "antiferromagnetic"}, "notes_on_the_results": {"notes": ["Electrons: 3.61 mₑ along c, 16.5 along b and 900 normal to the bc plane, with a harmonic mean of 8.86. Their density-of-states mass, with all bands and valleys, is 16.9 mₑ. At the edge's own wavevector, the next band of its spin lies 0.09 eV higher. Among the states within 0.1 eV of the edge, that vertical distance falls to about 0.01 eV.", "Holes: 56 mₑ at 7° from a, 170 at 7° from the normal to the ab plane and 920 along b, with a harmonic mean of 120. Their density-of-states mass, with all bands and valleys, is 35.7 mₑ. At the edge's own wavevector, the next band of its spin lies 0.61 eV lower. Among the states within 0.1 eV of the edge, that vertical distance falls to about 0.56 eV.", "The magnetic cell is twice as large as the crystal's primitive cell. That folds the bands, so the next band can be the same one, brought from another wavevector.", "The remaining notes are on the crystal's structure and ground state.", "The crystal's relaxation began in space group Immm with 7 atoms in the primitive cell, and didn't keep that symmetry.", "The lowest calculated mixture of competing phases rests on the fitted energy of Cr, with which that metal's compounds are usually off by 0.1 eV for each of its atoms, and seldom by over 0.3. Alloys and other metal-rich compounds of Cr are left out in r²SCAN+U, and one of them might lower the mixture."], "on_the_method": {"known_error": "We have no test on magnets or on bands as narrow as its electrons' and holes', whose masses depend strongly on the functional and the U, and whose real carriers often hop as small polarons."}}, "run_times": {"this_property": ["r²SCAN+U single point with band energies, 6 runs (14 atoms, 250 k-points, spin-polarised): from 10 s (bands at 1 k-point) to 28 s (bands at 320 k-points) on 16 vCPUs (AMD EPYC), summing to 1.9 min.", "BoltzTraP2, band interpolation and Boltzmann transport (14 atoms, 8 bands, 353 irreducible k-points): 7 s on 4 vCPUs (AMD EPYC).", "Together these used 31 vCPU-minutes."]}}